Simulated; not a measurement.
{"formula": "KFeHfS3", "space_group": "P2_1/m", "property": "band gap", "method": {"name": "HSE06, without phonons or spin–orbit coupling, but for the values that name the coupling", "program": "dft", "known_error": "In our tests on 44 magnetic insulators of 3d metals, HSE06 missed the measured gap, mostly an edge of absorption, by 0.7 eV on average, and was usually too wide."}, "notes": ["HSE06's band edges were sought on its k-mesh, at points where the ground state's bands lie at or near their edges, and where its own levels pointed to a narrower gap. So a place that symmetry doesn't fix is usually taken from those bands, and is only rough.", "HSE06 can open a false gap in a magnetic chalcogenide, pnictide or intermetallic compound of V, Cr, Fe, Co or Ni that is really a metal, or make a real gap far too wide: in one of our tests three times the measured one.", "That is with the moments along c, and is only an estimate, since a magnet's band edges may be other states in the two methods.", "Coordinates of k are in the reciprocal axes of the conventional cell.", "The remaining notes are on the crystal's structure and ground state.", "r²SCAN's large moments can open a gap in a chalcogenide or pnictide of Fe, Co or Ni that is really a metal, as FeSe is, though a real gap may also be over twice as wide.", "r²SCAN can choose the wrong magnetic order, or give one to a crystal that really has none.", "r²SCAN puts the magnetic metals Cr, Fe and Co too low in energy beside many of their compounds, so this crystal's energy above the hull may be too high."], "structure": {"cell": {"a": 8.456, "b": 3.714, "c": 9.185, "beta": 112.38}, "sites": [["K", "2e", 0.2238, 0.25, 0.246], ["Fe", "2e", 0.0928, 0.25, 0.6089], ["Hf", "2e", 0.6899, 0.25, 0.1596], ["S", "2e", 0.1176, 0.25, 0.8678], ["S", "2e", 0.5299, 0.25, 0.8522], ["S", "2e", 0.792, 0.25, 0.4653]], "relaxed_in": "r²SCAN", "starting_structure": "a calculated one from the Alexandria database"}, "values": {"band_gap_eV": 1.08, "gap_type": "indirect", "valence_top_at": "near k = (0.5, 0.17, −0.5)", "conduction_bottom_at": "Γ", "least_direct_gap_eV": 1.17, "least_direct_gap_at": "Γ", "band_gap_with_spin_orbit_eV": 1.07}, "ground_state": {"method": "r²SCAN", "program": "dft", "energy_above_hull_meV_per_atom": 23, "band_gap_eV": 0.39, "band_gap_with_spin_orbit_eV": 0.37, "magnetic_order": "antiferromagnetic"}, "notes_on_the_results": {"notes": ["The gap with spin–orbit coupling is HSE06's, less the 0.01 eV that the coupling takes from the gap in r²SCAN on this structure."]}, "run_times": {"this_property": ["HSE06 single point with band energies (12 atoms, 36 k-points, bands at 6 k-points, spin-polarised): 34 s on 16 vCPUs (AMD EPYC)."]}}